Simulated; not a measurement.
{"fragment": "TaI5", "formula": "TaI5", "covered_by": "I*, 8 in the cell, or 5.7 a nm²", "face": "Al₃Ta(110)", "about": "Part of a network of reactions for the thermal atomic layer deposition of Al3Ta on itself. The slab was cut from the crystal at rev-vdW-DF2's lattice (a = 3.846, c = 8.550 Å), and is 8.1 Å thick, with its lowest 57% of atoms held and Al outermost. In rev-vdW-DF2 it had the lowest surface energy of 23 endings of 9 low-index faces that aren't polar, each in its smallest cell, at chemical potentials midway between those of the film's equilibria with its two neighbouring solids. In rev-vdW-DF2's tests of this slab with Cl, CO and an adatom, a finer k-mesh than the energies' moved an energy of adsorption by up to 0.01 eV (0.7%), a wider cell (where the site was the same) by 0.01 eV (0.6%), and more held layers by 0.04 eV (2.3%), where the percentages are of those energies' mean size.", "method": "Plane-wave PAW DFT in our DFT code. rev-vdW-DF2 made the structures and vibrations, from starts that learned potentials proposed, and r²SCAN+rVV10, optB88-vdW and RPBE are single points on those structures. optB88-vdW is close kin to rev-vdW-DF2, so their agreement shows little. RPBE has no dispersion, so it binds large fragments too weakly, to the slab and to each other. A star marks what is adsorbed. Energies are electronic, with no zero-point energy unless they say so. PET-MAD ran with D3 dispersion. The slab is Al66Ta18, with its lowest 48 atoms held, in a cell of 1.40 nm² by 30 Å, with a dipole correction. Its k-mesh is 2×2 shifted for structures and 3×3 for energies, which are extrapolated from a Gaussian smearing of 0.2 eV. Each energy had a search for lower electronic states. rev-vdW-DF2's also tested for a magnet, and the other methods have spin only where it found one. In a bond or a structure the slab's atoms are marked (s) and the layer's (l), and z is from the slab's highest atom under the layer alone. Atoms count as bonded within 1.22 times the sum of their covalent radii plus 0.1 Å, and hollows of different stacking aren't told apart. Wavenumbers are with the slab held still, so by the reduced mass the stretch of a bond to one of its atoms is too low, by up to about half where that atom is much the lighter. The layer is held still too, so the stretch of a heavy atom's bond to one of its light atoms can be several times too low. The layer's copies are spectators, and whatever the equation names is added to them. Every structure has that same count, which stay whole on the slab but are arranged anew, and its energy is taken against the layer alone, as its own search arranged it, which needn't be the lowest way. What is added can squeeze the spectators into the rest of a small cell, which can cost more than on a wide face at this coverage. Only a metal atom that is added, bare or in a complex, may bond to spectators, and not if one of its ligands is their like. Any other bond to one counts as another species, and so as another step. Whether such a layer would form, or last at a process's temperature, isn't tested here.", "the_layer_alone_in_rev-vdW-DF2": {"copies_by_their_bonds": {"I to 2 Al": 4, "I to 2 Al and 1 Ta": 2, "I to 1 Al": 2}}, "known_errors": ["Against 9 binding energies of H, O and small molecules on Ru, Rh and Ir, derived from measurements, the mean absolute error was 0.33 eV (29% of the mean size) in rev-vdW-DF2, 0.49 (43%) in r²SCAN+rVV10, 0.33 (29%) in optB88-vdW and 0.29 (25%) in RPBE. In rev-vdW-DF2, all of them were too strong. RPBE's error is mostly that of NH₃ and two alkanes, which it binds too weakly or not at all. In rev-vdW-DF2, 7 differences between them of over 0.2 eV (0.61 on average) were 25% off, and 100% had the right sign. So rev-vdW-DF2 missed our pass mark (0.2 eV and 25%, with differences under 50% off and 85% right in sign). Trends between faces are barely tested. No measured case had a halogen, a precursor or a large ligand, or was on Mo or a compound.", "In all 26 whole reactions that were checked against tabulated enthalpies (of metal halides, carbonyls and RuO₄), all four methods put the way from the gaseous precursor to the film too far uphill, by a mean 1.6 to 1.9 eV a molecule (47% to 57% of the mean size). Their spread doesn't show this error, and how it's shared among the steps is unknown.", "That check is of clean faces. Among spectators only two values were checked, water's binding among O on Ru and CO's barrier to burning among O on Rh (with 0.44 of a layer, against the measured 0.5), and the mean absolute error was 0.18 eV (20% of the mean size) in rev-vdW-DF2, 0.33 (37%) in r²SCAN+rVV10, 0.18 (21%) in optB88-vdW and 0.27 (30%) in RPBE. These are too few for a pass.", "A lower arrangement may exist. A fragment that is no step's reactant has seldom had such a start.", "Of 161 random states and tops on covered faces, a search twice as long from another seed found one lower by over 0.1 eV for 29 (18%), by 1.12 eV at most, and only a higher one for 25. It found one for 1 of the 2 that had none.", "In 14 random cases with no spin in the narrower cells, VASP's r²SCAN+rVV10 gave the saddles' heights over their two ends within 0.008 eV of this program's on average (1.0% of their mean size), and 0.04 eV at worst."], "search": "The learned potential PET-MAD relaxed 56 starts, and then 48 changes to the lowest. The starts brought the free molecule down onto the layer or into a hole in it, or took its poses from the clean face, so a lower form may lie behind a barrier. Some were set aside, as one of the slab's atoms left its site (12 starts); two spectators came within bonding distance (8 starts); it bonded to a spectator (4 starts). Another learned potential relaxed the lowest again. DFT relaxed 5 of the proposed structures.", "reaction": "TaI5(g) → TaI5*", "its_energy_eV": {"covered": {"rev-vdW-DF2": -0.69, "r²SCAN+rVV10": -0.75, "optB88-vdW": -0.9, "RPBE": 0.41, "range": "1.31 eV, 191% of their mean size (0.21 eV without RPBE)", "signs": "differ, but only by RPBE's"}, "clean": {"rev-vdW-DF2": -2.69, "r²SCAN+rVV10": -2.89, "optB88-vdW": -2.66, "RPBE": -1.1}}, "rise_from_the_clean_face_eV": {"rev-vdW-DF2": 2.0, "r²SCAN+rVV10": 2.14, "optB88-vdW": 1.77, "RPBE": 1.51, "range": "0.63 eV, 34% of their mean size (0.37 eV without RPBE)", "signs": "agree"}, "in_rev-vdW-DF2": {"bonded": "it lies clear of the slab", "bonded_on_the_clean_face": "Ta to 3 Al and 1 Ta; I to 2 Al (×2); I to 1 Al (×2)", "bonds_to_the_slab_Å": "none, and the nearest contact is 5.14 Å", "own_bonds_Å": {"Ta1–I2": 2.68, "Ta1–I3": 2.62, "Ta1–I4": 2.73, "Ta1–I5": 2.72, "Ta1–I6": 2.68}, "bader_charge_e": -0.03, "bader_charges_e": {"Ta1": 1.71, "I2": -0.35, "I3": -0.3, "I4": -0.39, "I5": -0.38, "I6": -0.34}, "work_function_eV": {"the_layer_alone": 5.06, "with_it": 4.84}, "wavenumbers_cm-1": "8 10 14 16 19 20 25 43 70 72 75 86 95 125 163 178 196 214", "to_the_nearest_spectators_Å": ["I2–I(l) 3.97", "I6–I(l) 4.01", "I6–I(l) 4.01"], "structure_Å": "Ta1 0.00 0.00 5.96; I2 -2.24 0.85 4.77; I3 -0.14 0.08 8.57; I4 0.99 2.52 5.64; I5 -0.96 -2.53 5.68; I6 2.35 -0.91 5.06; I(l) -1.66 -1.55 1.66; I(l) 5.39 -0.09 2.58; I(l) 1.70 -3.63 2.19"}, "notes": ["TaI5* is bound differently on the clean face (Ta to 3 Al and 1 Ta; I to 2 Al (×2); I to 1 Al (×2)), so the two faces' values are of unlike states."], "doubts": ["Some of these results are doubtful; see the notes after them."], "notes_on_the_results": {"doubts": ["In rev-vdW-DF2 1 of 5 starts of TaI5* on the clean face didn't stay as they were. The lowest of those became TaI4* + I*, 1.18 eV below the given state, which may be short-lived."]}, "run_times": ["a search for a fragment's layers with the learned potential PET-MAD (102 atoms): 1,970 s on 16 vCPUs (AMD EPYC).", "anneals by molecular dynamics, and relaxations with a learned potential, and not DFT (92 atoms): 148 s on one shared H100.", "relaxations with a learned potential, and not DFT, 2 runs (92 to 98 atoms): 1 to 3 s each on one shared H100.", "rev-vdW-DF2 relaxation of a slab in our DFT code, 9 runs (92 to 98 atoms): 88 to 604 s each on 16 vCPUs (AMD EPYC, Intel Xeon).", "rev-vdW-DF2 single point on a slab in our DFT code, with a search for lower electronic states, 4 runs (92 to 98 atoms): 128 to 375 s each on 16 vCPUs (AMD EPYC, Intel Xeon).", "a search for a fragment's poses with the learned potential PET-MAD (90 atoms): 703 s on 16 vCPUs (Intel Xeon).", "a search for a fragment's poses among spectators with the learned potential PET-MAD (98 atoms): 465 s on 16 vCPUs (Intel Xeon).", "r²SCAN+rVV10 single point on a slab in our DFT code, with a search for lower electronic states, 2 runs (92 to 98 atoms): 185 to 335 s each on 16 vCPUs (AMD EPYC).", "optB88-vdW single point on a slab in our DFT code, with a search for lower electronic states, 2 runs (92 to 98 atoms): 119 to 257 s each on 16 vCPUs (Intel Xeon).", "RPBE single point on a slab in our DFT code, with a search for lower electronic states, 2 runs (92 to 98 atoms): 62 to 86 s each on 16 vCPUs (AMD EPYC, Intel Xeon).", "rev-vdW-DF2 force constants of an adsorbate by finite differences in our DFT code (98 atoms): 1,640 s on 16 vCPUs (Intel Xeon)."]}